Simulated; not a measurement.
{"reaction": "SnCl3(NHiPr) → SnCl3(NH2) + propene", "what": "Loss of an alkene from NHiPr in trichloro(isopropylamido)tin, in the gas", "ligands": {"NHiPr": "isopropylamido", "NH2": "amido"}, "about": "Each species is calculated as one uncharged molecule in vacuum, in its lowest form found, whatever its form in a real solid, liquid or vapour. Molecules are chosen to fill series, and some have never been made.", "series": ["Loss of an alkene from NHiPr in MCl3(NHiPr), in the gas", "Loss of an alkene from X in SnCl3X, in the gas"], "method": {"program": "The DFT code, in Gaussian basis sets, with all electrons and scalar relativity (X2C).", "structures": "Shapes, conformers and spins were searched with the learned potential OrbMol-v2. The lowest few of each spin were then relaxed in PBE0-D3(BJ), which also gave the harmonic vibrations. That used x2c-TZVPPall on C and H, and the energies' basis on other atoms.", "energies": "Single points on those structures, each with a search for lower electronic states, in x2c-TZVPPall (quadruple zeta from K on) with added diffuse functions, and with no counterpoise correction. Open shells are unrestricted, and so is a singlet where that lowers it. Each species has the spin that is lowest in ωB97M-V, which is the main method. ωB97M(2) is a double hybrid.", "CCSD(T)": "On restricted Hartree–Fock orbitals, in x2c-TZVPPall, plus MP2's change on going to x2c-QZVPPall with added diffuse functions. Hf to Hg instead have cc-pwCVTZ-PP and cc-pwCVQZ-PP, with core potentials. The valence is correlated, with any shells just under it, and the rest is frozen. It isn't extrapolated to a complete basis.", "thermal_terms": "An ideal gas at 1 bar, of rigid rotors with PBE0-D3(BJ)'s unscaled harmonic vibrations. The entropy of modes under about 100 cm⁻¹ is damped by Grimme's formula. Only one conformer counts, so entropies and free energies of floppy molecules are rough. All the methods share these terms, and the spin–orbit shift.", "charges_and_bond_orders": "Intrinsic charges and spin populations come from the DFT code's own form of intrinsic atomic orbitals, and bond orders are Wiberg–Mayer indices in similar orbitals.", "spin_orbit_coupling": "Its shift is that of self-consistent two-component PBE0, in a triple-zeta basis with spin–orbit core potentials on heavy atoms. A light degenerate radical has its first-order lowering instead, and a free F, Cl or Br atom has its hydride's shift plus that lowering (an atom's from the DFT code's built-in PBE atom)."}, "check_against_measurements": "This kind of step is unchecked, as the check had no such case. On 16 measured enthalpies of reductive elimination (of H2, CH4, SiH4 or a halogen, mostly from groups 13 and 14), ωB97M-V is off by a mean of 11 kJ/mol (3.7%), and passes the marks that were set beforehand.", "check_of_the_search": "Of 139 random reactions that were searched again, with 2.5 times the effort and other random starts, 0 of 263 species and 2 of 32 saddles came out over 4 kJ/mol lower. The largest fall in a barrier was 41 kJ/mol (13%). The reaction enthalpies moved by a mean of 0.1 kJ/mol (0.04%). That leaves out 1 whose repeat hadn't ended.", "products_less_reactants": {"enthalpy_at_298_K_kJ_per_mol": {"ωB97M-V": 72.4, "PBE0-D3(BJ)": 82.4, "r²SCAN-D4": 73.8, "ωB97M(2)": 75.0, "CCSD(T)": 71.4}, "agreement": "The 5 values agree on its sign. They span 11 kJ/mol, or 15% of ωB97M-V's.", "its_parts_kJ_per_mol": {"ωB97M-V electronic energy": 83.5, "spin–orbit shift": 0.0, "PBE0-D3(BJ) zero-point energy": -14.5, "heating to 298 K": 3.4}, "PBE0-D3(BJ)_entropy_at_298_K_J_per_mol_K": 192, "ωB97M-V_Gibbs_energy_at_1_bar_kJ_per_mol": {"298 K": 15, "500 K": -25, "700 K": -65}, "D3(BJ)_dispersion's_part_of_PBE0's_value_kJ_per_mol": 17.3}, "barrier": {"path": "One step, in the reactant's spin, in which a hydrogen moves from the alkyl group's second carbon to the ligand's donor atom, whose bond to that group breaks. No other mechanism was searched, and one may be faster.", "search": "It's the lowest found in 16 tries with the learned potential OrbMol-v2, refined in PBE0-D3(BJ). Only the potential's own saddle, which lies close by, was followed downhill to both sides.", "check_against_measurements": "This kind of step is unchecked, as the check had no such case. A check on 9 measured activation energies (of β-hydride elimination from alkyls of B, Al and Ga, and of the decay of SiH4, Si2H6 and GeH4) missed its marks, as only 5 gave a saddle in PBE0. With ωB97M-V added for such saddles, 9 of the same cases give one, and ωB97M-V is off by a mean of 10 kJ/mol (6.3%), and most on Si2H6, whose saddle lies under its products. Its changes between like molecules are 83% off, and too few are clear for a verdict.", "from_the_separate_reactants_to_the_saddle_without_tunnelling": {"enthalpy_at_298_K_kJ_per_mol": {"ωB97M-V": 302.6, "PBE0-D3(BJ)": 262.2, "r²SCAN-D4": 240.7, "ωB97M(2)": 293.9, "CCSD(T)": 279.3}, "agreement": "The 5 values agree on its sign. They span 62 kJ/mol, or 20% of ωB97M-V's.", "its_parts_kJ_per_mol": {"ωB97M-V electronic energy": 318.2, "spin–orbit shift": 0.0, "PBE0-D3(BJ) zero-point energy": -16.4, "heating to 298 K": 0.8}, "PBE0-D3(BJ)_entropy_at_298_K_J_per_mol_K": 8, "ωB97M-V_Gibbs_energy_at_1_bar_kJ_per_mol": {"298 K": 300, "500 K": 299, "700 K": 299}, "D3(BJ)_dispersion's_part_of_PBE0's_value_kJ_per_mol": 1.7}, "saddle_in_PBE0-D3(BJ)": {"imaginary_wavenumber_cm⁻¹": 1212, "breaking": [{"bond": "C–H", "length_Å": 1.676, "order": 0.27}, {"bond": "N–C", "length_Å": 1.557, "order": 0.86}], "forming": [{"bond": "N–H", "length_Å": 1.155, "order": 0.59}], "moving_hydrogen's_intrinsic_charge_e": 0.29, "centre's_intrinsic_charge_e": 1.15, "atoms_Å": "Sn 0.000 0.000 0.000; Cl 0.151 -2.314 -0.169; Cl -0.127 0.826 -2.185; Cl -2.026 0.425 1.100; C 3.359 0.661 2.705; C 1.890 0.598 2.640; C 1.266 -0.667 3.179; N 1.837 0.584 1.084; H 3.835 1.632 2.754; H 2.947 0.266 1.129; H 3.890 -0.163 3.166; H 1.354 1.488 2.977; H 0.195 -0.726 2.974; H 1.750 -1.546 2.750; H 1.399 -0.699 4.260; H 1.951 1.560 0.799"}}, "rates": {"method": "Transition-state theory for this one path, with no tunnelling or recrossing. It's capped where the step or its reverse would outrun the collisions of hard spheres 5 Å across. It's the forward rate alone, in the high-pressure limit, so a small molecule at a reactor's pressure can be far slower, and a surface far faster. The rates aren't checked against measurements, and an error of 10 kJ/mol changes one 8-fold at 300 °C. The methods share their entropies, whose error can be tenfold too, and isn't in the spread.", "200 °C": {"log10_of_the_rate_per_s": {"ωB97M-V": -20.1, "PBE0-D3(BJ)": -15.6, "r²SCAN-D4": -13.2, "ωB97M(2)": -19.1, "CCSD(T)": -17.5}, "spread_across_methods_in_powers_of_ten": 6.8, "in_ωB97M-V": {"set_by": "the saddle", "ΔH_kJ_per_mol": 303, "log10_of_the_prefactor_of_exp(−ΔH/RT)_per_s": 13.4}}, "300 °C": {"log10_of_the_rate_per_s": {"ωB97M-V": -14.2, "PBE0-D3(BJ)": -10.5, "r²SCAN-D4": -8.5, "ωB97M(2)": -13.4, "CCSD(T)": -12.1}, "spread_across_methods_in_powers_of_ten": 5.6, "in_ωB97M-V": {"set_by": "the saddle", "ΔH_kJ_per_mol": 303, "log10_of_the_prefactor_of_exp(−ΔH/RT)_per_s": 13.4}}, "400 °C": {"log10_of_the_rate_per_s": {"ωB97M-V": -10.0, "PBE0-D3(BJ)": -6.9, "r²SCAN-D4": -5.2, "ωB97M(2)": -9.4, "CCSD(T)": -8.2}, "spread_across_methods_in_powers_of_ten": 4.8, "in_ωB97M-V": {"set_by": "the saddle", "ΔH_kJ_per_mol": 303, "log10_of_the_prefactor_of_exp(−ΔH/RT)_per_s": 13.5}}}, "species": [{"species": "SnCl3(NHiPr)", "name": "trichloro(isopropylamido)tin", "formula": "C3H8Cl3NSn", "spin": "singlet", "starts_relaxed": {"by the learned potential": 24, "by DFT, until clearly higher": 3}, "in_PBE0-D3(BJ)": {"bonds_to_the_centre": [{"ligand": "Cl", "count": 1, "distances_Å": {"Sn–Cl": 2.32}, "bond_order": 0.79, "relaxed_force_constant_N_per_m": 219, "ligand's_intrinsic_charge_e": -0.37}, {"ligand": "Cl", "count": 2, "distances_Å": {"Sn–Cl": 2.302}, "bond_order": 0.83, "relaxed_force_constant_N_per_m": 237, "ligand's_intrinsic_charge_e": -0.35}, {"ligand": "NHiPr", "count": 1, "distances_Å": {"Sn–N": 1.995}, "bond_order": 0.87, "relaxed_force_constant_N_per_m": 275, "ligand's_intrinsic_charge_e": -0.26}], "angles_degrees": {"Cl–Sn–Cl": [106, 108], "Cl–Sn–N": [106, 112, 117]}, "centre's_charge_e": {"intrinsic": 1.34, "Bader": 2.08}, "dipole_moment_D": 3.47, "highest_filled_level_eV": -7.64, "orbital_gap_eV": 5.39, "zero_point_energy_kJ_per_mol": 299.8, "entropy_at_298_K_J_per_mol_K": 466, "strongest_harmonic_infrared_bands_[cm⁻¹,km/mol]": [[392, 98], [487, 55], [1209, 41], [1298, 42], [3122, 50]], "atoms_Å": "Sn 0.000 0.000 0.000; Cl 0.064 -2.307 0.230; Cl 1.421 0.484 -1.745; Cl -2.138 0.595 -0.625; C 2.707 0.287 1.784; C 1.475 0.720 2.552; C 1.043 -0.334 3.559; N 0.415 1.094 1.616; H 3.540 0.106 2.463; H 3.008 1.044 1.058; H 2.526 -0.654 1.250; H 1.726 1.639 3.097; H 0.156 -0.011 4.108; H 0.808 -1.275 3.055; H 1.836 -0.525 4.285; H -0.444 1.343 2.092"}}, {"species": "SnCl3(NH2)", "name": "amidotrichlorotin", "formula": "H2Cl3NSn", "spin": "singlet", "starts_relaxed": {"by the learned potential": 24, "by DFT, until clearly higher": 4}, "in_PBE0-D3(BJ)": {"bonds_to_the_centre": [{"ligand": "Cl", "count": 1, "distances_Å": {"Sn–Cl": 2.312}, "bond_order": 0.8, "relaxed_force_constant_N_per_m": 229, "ligand's_intrinsic_charge_e": -0.37}, {"ligand": "Cl", "count": 2, "distances_Å": {"Sn–Cl": 2.297}, "bond_order": 0.85, "relaxed_force_constant_N_per_m": 243, "ligand's_intrinsic_charge_e": -0.35}, {"ligand": "NH2", "count": 1, "distances_Å": {"Sn–N": 1.997}, "bond_order": 0.87, "relaxed_force_constant_N_per_m": 282, "ligand's_intrinsic_charge_e": -0.31}], "angles_degrees": {"Cl–Sn–Cl": [107, 110], "Cl–Sn–N": [108, 116]}, "centre's_charge_e": {"intrinsic": 1.38, "Bader": 2.09}, "dipole_moment_D": 2.46, "highest_filled_level_eV": -8.63, "orbital_gap_eV": 6.19, "zero_point_energy_kJ_per_mol": 76.0, "entropy_at_298_K_J_per_mol_K": 393, "strongest_harmonic_infrared_bands_[cm⁻¹,km/mol]": [[388, 62], [398, 69], [560, 129], [671, 35], [3539, 33]], "atoms_Å": "Sn 0.000 0.000 0.000; Cl 1.933 0.566 1.136; Cl -1.257 1.912 -0.206; Cl -1.106 -1.552 1.283; N 0.264 -0.766 -1.825; H 0.830 -1.606 -1.812; H 0.695 -0.105 -2.460"}}, {"species": "propene", "name": "propene", "formula": "C3H6", "smiles": "C=CC", "spin": "singlet"}], "run_times": ["search over shapes, conformers and spins, with the learned potential OrbMol-v2, 3 runs (7 to 16 atoms): 18 to 71 s each on 4 vCPUs (AMD EPYC).", "PBE0-D3(BJ) relaxations and vibrations, in the DFT code (16 atoms): 479 s on 8 vCPUs (AMD EPYC).", "single points in four functionals, with PBE0's charges and bond orders, in the DFT code, 2 runs (16 atoms): 143 to 306 s each on 8 vCPUs (AMD EPYC).", "PBE0-D3(BJ) relaxations and vibrations, in the DFT code, 2 runs (7 to 9 atoms): 12 to 426 s each on 4 vCPUs (AMD EPYC).", "single points in four functionals, with PBE0's charges and bond orders, in the DFT code, 2 runs (7 to 9 atoms): 27 to 80 s each on 4 vCPUs (AMD EPYC).", "PBE0 single points without and with spin–orbit coupling, in the DFT code, 2 runs (16 atoms): 17 to 34 s each on 8 vCPUs (AMD EPYC).", "CCSD(T) in a triple-zeta basis, and MP2 in a quadruple-zeta one, in the DFT code, 3 runs (7 to 16 atoms): 26 to 507 s each on 16 vCPUs (AMD EPYC).", "PBE0 single points without and with spin–orbit coupling, in the DFT code, 2 runs (7 to 9 atoms): 4 to 11 s each on 4 vCPUs (AMD EPYC).", "CCSD(T) in a triple-zeta basis, and MP2 in a quadruple-zeta one, in the DFT code (9 atoms): 7 s on 8 vCPUs (AMD EPYC).", "search for the saddle point, with the learned potential OrbMol-v2 (16 atoms): 354 s on 4 vCPUs (AMD EPYC).", "PBE0-D3(BJ) saddle search and vibrations, in the DFT code (16 atoms): 262 s on 8 vCPUs (AMD EPYC)."]}